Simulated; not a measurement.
{"formula": "Sr2Pd4As3P", "space_group": "P-4m2", "property": "Bader charges", "method": {"name": "r²SCAN, with Bader's analysis of the density", "program": "our DFT code", "known_error": "In our tests on over 100 crystals, our DFT code's and VASP's mean charges of an element differed by 0.01 e in the median, and by about 0.3 e at most, in perchlorates, where our DFT code's match a calculation with all the electrons."}, "notes": ["Sites are numbered by element in the order of the structure's list, and are given only where an element's atoms differ by 0.05 e or more.", "A Bader charge is not an oxidation state: in a salt it's usually smaller, and in an alloy it also counts how the atoms share the space.", "Our own script averages the atoms' charges, and gives any maximum of the density on a bond between two like atoms of a non-metal or metalloid to those atoms.", "Electrons between the atoms, as in an electride, count as an atom's unless the density has a maximum there."], "structure": {"cell": {"a": 4.429, "c": 9.977}, "sites": [["Sr", "2g", 0, 0.5, 0.255], ["Pd", "1a", 0, 0, 0], ["Pd", "1b", 0.5, 0.5, 0], ["Pd", "2g", 0, 0.5, 0.613], ["As", "1c", 0.5, 0.5, 0.5], ["As", "2g", 0, 0.5, 0.8671], ["P", "1d", 0, 0, 0.5]], "relaxed_in": "r²SCAN", "starting_structure": "a calculated one from the Alexandria database"}, "values": {"mean_charges_e": {"Sr": 1.43, "Pd": -0.35, "As": -0.35, "P": -0.43}, "charges_of_unlike_sites_e": {"Pd1": -0.31, "Pd2": -0.31, "Pd3": -0.38, "As1": -0.2, "As2": -0.43}, "mean_basin_volumes_Å3": {"Sr": 18.0, "Pd": 19.5, "As": 20.8, "P": 19.1}}, "ground_state": {"method": "r²SCAN", "program": "our DFT code", "energy_above_hull_meV_per_atom": 30, "magnetic_order": "none"}, "run_times": {"this_property": ["Our DFT code, r²SCAN single point with Bader charges (10 atoms, 432 k-points): 47 s on 4 vCPUs (AMD EPYC)."]}}